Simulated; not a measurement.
{"material": "amorphous SiO₂/largely crystalline HfO₂ with an oxide layer of 50% Sr and 50% Ta", "family": "dipole layers between amorphous silica and largely crystalline hafnia", "design": {"dopant": "Ta", "codopant": "Sr", "share": 50}, "added_cations_1e14_per_cm2": {"Sr": 3.63, "Ta": 3.63}, "method": "Learned potentials made this structure. NEP89 quenched the two films, and PET-MAD relaxed them, and then, with every mass set to 25 u, melted the middle of the stack at 5000 K, held it at 3200 K for 4.5 ps, cooled it to 1400 K in 9 ps and then to 100 K, and relaxed it. r²SCAN at 500 eV (PAW, Γ point, dipole correction) then relaxed it for up to 12 steps, towards 0.12 eV/Å. Atoms tagged 0 stayed where the potentials put them, and those tagged 2 moved as one body. The undoped stacks' and crystalline oxides' values were calculated beforehand in the DFT code, with the same PAW files. A threshold shift is the vacuum step of a blank, which is the same stack with a layer of HfO₂, less this stack's.", "check_against_measurements": "This method missed its check: for six elements, differences between mean shifts were 0.32 V off, where 0.25 was allowed and predicting no change gives 0.44. That supports a large change's direction, and not its size. The other quantities are unchecked. Measured with Sr alone, in other stacks: the most negative of five caps of unknown dose (Kirsch et al., Applied Physics Letters, 2008), whose shifts were 0.25 to 0.6 V in size (Sivasubramani et al., VLSI Symposium 2007).", "limits": "There is no silicon channel, gate metal or fixed charge, and the layer was put at the interface by hand. The potentials have no explicit long-range electrostatics. PET-MAD's energies favour large dipoles more than r²SCAN's do, so it probably exaggerates differences between layers. The slab's free faces can set its gap. The melt's height is fixed by an assumed volume for each oxide, which the added thickness mostly repeats.", "note": "This is one small glass. Its step scatters from glass to glass by 0.6 to 1.2 V, depending on the layer, so only the mean of many is a prediction. A state's shares are as the DFT code divides it among the atoms, and another division would give other shares.", "zero_of_the_shifts": "The blank only adds HfO₂ to HfO₂, which should shift nothing, yet its vacuum step lies 0.26 ± 0.05 V from that of the stack with no layer, for an unknown cause. So the zero of these shifts is unsure by about that much, and those from the blank were mostly more negative than the measured ones.", "threshold_shift_of_all_cells_V": {"mean": -0.627, "standard_error": 0.074, "cells": 128, "mean_from_the_stack_with_no_layer": -0.362}, "r2SCAN": {"vacuum_step_hafnia_less_silica_eV": -1.562, "slab_gap_eV": 3.282, "highest_filled_state_shares": {"Si": 0.03, "O": 0.95, "Hf": 0.0, "Ta": 0.0, "Sr": 0.02}, "lowest_empty_state_shares": {"Si": 0.0, "O": 0.38, "Hf": 0.21, "Ta": 0.4, "Sr": 0.01}, "threshold_shift_V": -0.84, "largest_force_left_eV_per_angstrom": 0.119, "dopants": {"Sr": {"effective_coordination_number": 5.65, "oxygen_bond_angstrom": 2.552, "share_of_its_oxygens_on_Si": 0.3, "share_of_its_oxygens_on_Hf": 0.65}, "Ta": {"effective_coordination_number": 4.75, "oxygen_bond_angstrom": 1.919, "share_of_its_oxygens_on_Si": 0.15, "share_of_its_oxygens_on_Hf": 0.75}}, "Si_O_Si_bridges": 46, "oxygens_on_one_Si": 5, "O_O_bonds": 0}, "structure_from_the_learned_potentials": {"cell_angstrom": [10.5, 10.5, 29.0], "elements": "Si O O O O O Si Si Si O O Si O O O O Si O Si O O Si Si O O O Si O O Si O O Si Si O Si O Si O O Si Si Si O O O O O Si O O O O O O O O O Si O O O Si O Si O Si O O O Si O Hf Hf Hf O O O O O O O O O O O O Hf Hf Hf O O Hf Hf Hf O Hf Hf O Hf Hf O O O O O Hf O O O Hf Hf O Hf O O O Hf O Hf O O O O O O O O Hf O O O O O O Hf Hf Hf O Hf O O O O O O O O Ta Sr Sr O O Sr O O O Ta O Sr O O Ta O O Ta", "tags": "1110001011101001010110000001010001111000110010010101001010110110100101012222112221122111111211222121212111221111211122122111122222122121222111221111111111111111111111", "positions_angstrom": [[9.752, 6.44, 10.666], [8.985, 5.413, 9.692], [5.656, 9.791, 10.324], [1.648, 9.165, 5.436], [3.771, 7.743, 5.058], [7.476, 1.032, 5.699], [3.292, 2.583, 12.069], [8.667, 5.42, 8.112], [8.313, 8.181, 12.626], [2.91, 1.314, 13.03], [4.169, 2.033, 10.807], [5.131, 8.196, 5.845], [3.457, 9.9, 14.993], [7.151, 5.95, 7.992], [3.136, 3.356, 7.001], [4.208, 8.43, 12.024], [9.757, 3.975, 6.09], [8.823, 6.774, 11.979], [4.71, 3.02, 6.973], [6.746, 1.52, 9.959], [1.616, 4.291, 9.17], [0.182, 9.459, 6.052], [2.316, 7.725, 5.754], [6.136, 0.165, 7.721], [9.752, 8.157, 5.715], [8.655, 4.036, 7.278], [6.038, 0.501, 6.162], [2.546, 6.87, 12.705], [9.465, 2.635, 5.284], [1.81, 4.672, 10.724], [4.958, 1.707, 6.035], [1.26, 6.576, 5.335], [10.224, 6.617, 5.9], [3.627, 6.891, 11.433], [0.801, 4.87, 17.83], [5.512, 2.581, 10.045], [6.766, 8.541, 12.434], [5.891, 5.716, 7.003], [1.317, 1.88, 8.303], [0.708, 3.971, 6.807], [6.654, 0.04, 9.274], [5.489, 4.578, 12.23], [0.189, 0.71, 8.462], [9.818, 6.382, 7.471], [9.152, 9.422, 11.909], [0.458, 9.828, 7.628], [9.933, 0.17, 5.336], [5.992, 3.916, 10.826], [9.016, 1.282, 6.052], [1.896, 3.3, 11.628], [6.062, 6.858, 5.829], [10.422, 0.177, 9.971], [9.345, 1.273, 7.673], [4.539, 5.926, 7.895], [3.628, 7.528, 9.785], [2.402, 7.455, 7.364], [9.993, 7.922, 9.994], [9.585, 5.311, 5.162], [4.008, 0.553, 13.996], [3.226, 5.362, 10.796], [4.741, 8.423, 7.416], [4.282, 3.639, 12.833], [9.416, 9.427, 10.277], [5.104, 2.772, 8.518], [5.465, 9.378, 11.874], [5.697, 9.625, 5.339], [1.774, 3.389, 7.872], [0.552, 5.62, 11.182], [5.662, 4.224, 6.404], [5.089, 6.139, 12.16], [3.788, 7.325, 8.171], [8.064, 9.72, 9.424], [4.396, 4.562, 23.502], [7.896, 9.814, 23.52], [6.145, 1.898, 22.405], [7.896, 0.782, 22.128], [2.602, 4.791, 19.711], [6.548, 6.959, 15.587], [6.147, 8.52, 23.889], [4.397, 3.309, 21.917], [7.899, 8.564, 21.935], [9.519, 6.782, 16.33], [8.198, 10.144, 18.343], [6.143, 5.709, 23.935], [6.142, 0.463, 23.941], [6.747, 4.425, 13.3], [5.618, 2.084, 20.211], [2.16, 9.552, 16.702], [4.385, 8.087, 19.707], [4.461, 3.943, 19.902], [6.253, 7.421, 20.342], [4.396, 0.782, 22.12], [9.693, 6.234, 18.408], [1.037, 3.594, 19.84], [4.395, 9.816, 23.517], [0.895, 0.783, 22.121], [0.895, 4.563, 23.508], [8.167, 3.636, 19.759], [4.398, 8.561, 21.934], [7.265, 1.036, 16.988], [7.894, 4.562, 23.506], [0.547, 2.304, 18.355], [2.646, 0.466, 23.938], [5.655, 9.706, 19.456], [4.463, 6.223, 18.719], [0.866, 9.02, 15.4], [2.647, 7.152, 22.414], [9.642, 3.27, 23.881], [9.724, 2.127, 20.354], [8.319, 1.812, 13.511], [4.37, 0.755, 19.351], [1.142, 8.87, 19.836], [9.649, 8.522, 23.891], [7.791, 8.673, 19.788], [8.674, 4.48, 17.811], [5.365, 1.2, 17.532], [7.896, 6.037, 22.122], [9.645, 1.9, 22.409], [8.027, 2.021, 18.602], [9.647, 7.153, 22.416], [2.647, 5.71, 23.935], [2.559, 7.371, 20.342], [9.425, 7.424, 20.143], [6.395, 4.528, 19.67], [2.861, 2.248, 20.185], [2.647, 3.27, 23.873], [0.891, 3.31, 21.924], [9.647, 0.465, 23.942], [2.646, 1.899, 22.404], [7.895, 3.31, 21.92], [0.881, 7.424, 18.359], [9.645, 5.71, 23.935], [0.897, 6.035, 22.121], [8.794, 8.158, 14.162], [0.896, 8.56, 21.934], [10.437, 3.345, 16.689], [0.896, 9.817, 23.516], [6.146, 7.152, 22.414], [6.144, 3.268, 23.874], [2.554, 6.237, 17.941], [7.84, 7.483, 18.035], [6.996, 2.84, 15.886], [4.397, 6.035, 22.117], [2.646, 8.522, 23.888], [2.941, 9.858, 19.919], [7.613, 9.807, 15.883], [5.218, 0.054, 13.009], [1.892, 2.909, 16.028], [3.581, 2.297, 16.595], [9.765, 0.053, 14.421], [4.279, 7.406, 14.385], [9.445, 1.498, 16.538], [2.723, 6.261, 16.008], [0.792, 6.706, 14.419], [3.286, 8.308, 17.786], [4.467, 1.789, 14.998], [4.225, 3.619, 17.774], [8.013, 7.917, 16.064], [9.842, 10.001, 20.214], [6.264, 5.216, 17.331], [0.704, 10.111, 18.126], [9.844, 4.782, 20.035], [7.911, 3.327, 14.339], [2.936, 0.842, 17.544], [9.57, 4.034, 14.928], [9.741, 0.796, 18.824]]}, "structure_after_r2SCAN": {"cell_angstrom": [10.5, 10.5, 29.0], "elements": "Si O O O O O Si Si Si O O Si O O O O Si O Si O O Si Si O O O Si O O Si O O Si Si O Si O Si O O Si Si Si O O O O O Si O O O O O O O O O Si O O O Si O Si O Si O O O Si O Hf Hf Hf O O O O O O O O O O O O Hf Hf Hf O O Hf Hf Hf O Hf Hf O Hf Hf O O O O O Hf O O O Hf Hf O Hf O O O Hf O Hf O O O O O O O O Hf O O O O O O Hf Hf Hf O Hf O O O O O O O O Ta Sr Sr O O Sr O O O Ta O Sr O O Ta O O Ta", "tags": "1110001011101001010110000001010001111000110010010101001010110110100101012222112221122111111211222121212111221111211122122111122222122121222111221111111111111111111111", "positions_angstrom": [[9.801, 6.438, 10.617], [9.013, 5.39, 9.683], [5.787, 9.708, 10.236], [1.648, 9.165, 5.436], [3.771, 7.743, 5.058], [7.476, 1.032, 5.699], [3.391, 2.67, 12.033], [8.667, 5.42, 8.112], [8.383, 8.202, 12.547], [3.048, 1.39, 12.991], [4.253, 2.066, 10.793], [5.131, 8.196, 5.845], [3.752, 9.991, 14.837], [7.151, 5.95, 7.992], [3.136, 3.356, 7.001], [4.276, 8.497, 11.964], [9.757, 3.975, 6.09], [8.865, 6.787, 11.912], [4.71, 3.02, 6.973], [6.81, 1.504, 9.927], [1.627, 4.309, 9.153], [0.182, 9.459, 6.052], [2.316, 7.725, 5.754], [6.136, 0.165, 7.721], [9.752, 8.157, 5.715], [8.655, 4.036, 7.278], [6.038, 0.501, 6.162], [2.637, 6.913, 12.612], [9.465, 2.635, 5.284], [1.87, 4.709, 10.692], [4.958, 1.707, 6.035], [1.26, 6.576, 5.335], [10.224, 6.617, 5.9], [3.698, 6.937, 11.352], [1.046, 5.038, 17.547], [5.588, 2.579, 10.013], [6.821, 8.512, 12.434], [5.891, 5.716, 7.003], [1.317, 1.88, 8.303], [0.708, 3.971, 6.807], [6.735, 0.033, 9.221], [5.6, 4.662, 12.106], [0.189, 0.71, 8.462], [9.818, 6.382, 7.471], [9.15, 9.444, 11.782], [0.458, 9.828, 7.628], [9.933, 0.17, 5.336], [6.092, 3.936, 10.732], [9.016, 1.282, 6.052], [1.973, 3.348, 11.608], [6.062, 6.858, 5.829], [10.472, 0.174, 9.966], [9.345, 1.273, 7.673], [4.539, 5.926, 7.895], [3.634, 7.586, 9.759], [2.402, 7.455, 7.364], [10.05, 7.906, 9.922], [9.585, 5.311, 5.162], [4.25, 0.649, 13.836], [3.285, 5.398, 10.716], [4.741, 8.423, 7.416], [4.382, 3.76, 12.748], [9.466, 9.409, 10.176], [5.104, 2.772, 8.518], [5.573, 9.376, 11.79], [5.697, 9.625, 5.339], [1.774, 3.389, 7.872], [0.606, 5.65, 11.152], [5.662, 4.224, 6.404], [5.188, 6.214, 11.98], [3.788, 7.325, 8.171], [8.153, 9.715, 9.275], [4.662, 4.797, 23.19], [8.163, 10.05, 23.208], [6.412, 2.133, 22.094], [8.162, 1.018, 21.816], [2.838, 4.991, 19.435], [6.732, 7.19, 15.4], [6.414, 8.755, 23.578], [4.664, 3.544, 21.606], [8.166, 8.799, 21.623], [9.72, 6.987, 16.128], [8.495, 10.276, 17.992], [6.41, 5.944, 23.623], [6.409, 0.699, 23.63], [6.879, 4.578, 13.145], [5.897, 2.3, 19.923], [2.416, 9.708, 16.467], [4.657, 8.285, 19.391], [4.728, 4.188, 19.598], [6.515, 7.641, 20.051], [4.662, 1.017, 21.808], [9.944, 6.419, 18.143], [1.286, 3.778, 19.527], [4.662, 10.051, 23.205], [1.162, 1.018, 21.809], [1.162, 4.799, 23.196], [8.426, 3.804, 19.443], [4.665, 8.797, 21.622], [7.51, 1.224, 16.686], [8.161, 4.797, 23.194], [0.807, 2.475, 18.047], [2.912, 0.701, 23.626], [5.933, 9.917, 19.163], [4.737, 6.359, 18.472], [1.132, 9.197, 15.148], [2.914, 7.387, 22.103], [9.909, 3.505, 23.569], [9.995, 2.336, 20.041], [8.575, 1.997, 13.261], [4.635, 0.966, 19.078], [1.379, 9.054, 19.54], [9.915, 8.758, 23.579], [8.046, 8.891, 19.499], [8.934, 4.63, 17.539], [5.624, 1.412, 17.273], [8.163, 6.273, 21.81], [9.912, 2.136, 22.098], [8.267, 2.142, 18.334], [9.914, 7.388, 22.104], [2.914, 5.946, 23.623], [2.828, 7.577, 20.024], [9.725, 7.661, 19.849], [6.675, 4.725, 19.37], [3.124, 2.454, 19.885], [2.914, 3.506, 23.561], [1.158, 3.545, 21.612], [9.914, 0.7, 23.63], [2.912, 2.134, 22.092], [8.162, 3.545, 21.608], [1.142, 7.607, 18.062], [9.912, 5.946, 23.624], [1.164, 6.27, 21.81], [9.002, 8.26, 14.022], [1.163, 8.796, 21.622], [10.723, 3.51, 16.382], [1.162, 10.052, 23.204], [6.413, 7.388, 22.102], [6.411, 3.503, 23.563], [2.805, 6.388, 17.708], [8.04, 7.629, 17.824], [7.284, 3.035, 15.638], [4.664, 6.27, 21.805], [2.912, 8.758, 23.576], [3.198, 10.043, 19.574], [7.813, 10.012, 15.573], [5.408, 0.154, 12.808], [2.161, 3.07, 15.721], [3.855, 2.476, 16.313], [9.989, 0.176, 14.125], [4.443, 7.489, 14.267], [9.702, 1.678, 16.244], [2.943, 6.319, 15.782], [0.942, 6.804, 14.274], [3.584, 8.432, 17.472], [4.793, 1.891, 14.768], [4.481, 3.802, 17.499], [8.198, 8.133, 15.899], [10.08, 10.225, 19.938], [6.532, 5.363, 17.03], [0.959, 10.295, 17.853], [10.094, 4.973, 19.754], [8.169, 3.514, 14.076], [3.194, 1.026, 17.245], [9.825, 4.252, 14.656], [9.997, 0.982, 18.521]]}, "run_times": ["melt and quench of 2 cells with the learned potential PET-MAD, 64 runs (166 atoms): 3,141 to 6,192 s each on 4 vCPUs (AMD EPYC).", "r²SCAN relaxation, 128 runs (166 atoms): 117 to 1,399 s each on 16 vCPUs (AMD EPYC, Intel Xeon).", "HSE06 single point, 4 runs (166 atoms): 472 to 750 s each on 16 vCPUs (AMD EPYC, Intel Xeon)."]}